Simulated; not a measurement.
{"material": "amorphous SiO₂/largely crystalline HfO₂ with an oxide layer of 50% B and 50% Mo", "family": "dipole layers between amorphous silica and largely crystalline hafnia", "design": {"dopant": "Mo", "codopant": "B", "share": 50}, "added_cations_1e14_per_cm2": {"B": 3.63, "Mo": 3.63}, "method": "Learned potentials made this structure. NEP89 quenched the two films, and PET-MAD relaxed them, and then, with every mass set to 25 u, melted the middle of the stack at 5000 K, held it at 3200 K for 4.5 ps, cooled it to 1400 K in 9 ps and then to 100 K, and relaxed it. r²SCAN at 500 eV (PAW, Γ point, dipole correction) then relaxed it for up to 12 steps, towards 0.12 eV/Å. Atoms tagged 0 stayed where the potentials put them, and those tagged 2 moved as one body. The undoped stacks' and crystalline oxides' values were calculated beforehand in the DFT code, with the same PAW files. A threshold shift is the vacuum step of a blank, which is the same stack with a layer of HfO₂, less this stack's.", "check_against_measurements": "This method missed its check: for six elements, differences between mean shifts were 0.32 V off, where 0.25 was allowed and predicting no change gives 0.44. That supports a large change's direction, and not its size. The other quantities are unchecked. No measured shift was compared for B. No measured shift was compared for Mo.", "limits": "There is no silicon channel, gate metal or fixed charge, and the layer was put at the interface by hand. The potentials have no explicit long-range electrostatics. PET-MAD's energies favour large dipoles more than r²SCAN's do, so it probably exaggerates differences between layers. The slab's free faces can set its gap. The melt's height is fixed by an assumed volume for each oxide, which the added thickness mostly repeats.", "note": "This is one small glass. Its step scatters from glass to glass by 0.6 to 1.2 V, depending on the layer, so only the mean of many is a prediction. A state's shares are as the DFT code divides it among the atoms, and another division would give other shares.", "zero_of_the_shifts": "The blank only adds HfO₂ to HfO₂, which should shift nothing, yet its vacuum step lies 0.26 ± 0.05 V from that of the stack with no layer, for an unknown cause. So the zero of these shifts is unsure by about that much, and those from the blank were mostly more negative than the measured ones. This layer's mean shift is negative from the blank and positive from the stack with no layer, so the calculation doesn't show which way it moves a threshold.", "threshold_shift_of_all_cells_V": {"mean": -0.224, "standard_error": 0.072, "cells": 122, "mean_from_the_stack_with_no_layer": 0.048}, "r2SCAN": {"vacuum_step_hafnia_less_silica_eV": -1.26, "slab_gap_eV": 2.226, "highest_filled_state_shares": {"O": 0.95, "Si": 0.0, "Hf": 0.05, "B": 0.0, "Mo": 0.0}, "lowest_empty_state_shares": {"O": 0.37, "Si": 0.0, "Hf": 0.04, "B": 0.0, "Mo": 0.59}, "threshold_shift_V": 0.031, "largest_force_left_eV_per_angstrom": 0.165, "dopants": {"B": {"effective_coordination_number": 2.97, "oxygen_bond_angstrom": 1.37, "share_of_its_oxygens_on_Si": 0.09, "share_of_its_oxygens_on_Hf": 0.73}, "Mo": {"effective_coordination_number": 4.24, "oxygen_bond_angstrom": 1.81, "share_of_its_oxygens_on_Si": 0.06, "share_of_its_oxygens_on_Hf": 0.71}}, "Si_O_Si_bridges": 46, "oxygens_on_one_Si": 4, "O_O_bonds": 0}, "structure_from_the_learned_potentials": {"cell_angstrom": [10.5, 10.5, 30.0], "elements": "O Si O O Si Si O O O O O Si O Si O Si O O Si O O O O Si Si O Si O Si O Si O O O Si Si O O Si O O O Si O Si O Si Si Si O O O Si Si O O O Si O O O O O O O Si O O O O O O O O O Hf Hf O O O O O O O O Hf O O O O O O O Hf O O O O O O Hf Hf O O O O Hf O Hf Hf O O O Hf Hf O O O O Hf O O O Hf O Hf O O O Hf Hf Hf O Hf O Hf O Hf Hf Hf Hf O O Hf B O O Mo O O O Mo O B O Mo O O O O O O O O Mo B O O B O", "tags": "10000011001001100010110110111100101010111001000100110000111000100000101021221112222212211222121221111221111112211112122111212222222222111122111111111111111111111111111111", "positions_angstrom": [[8.373, 9.5, 9.722], [5.124, 1.172, 6.323], [5.323, 3.706, 8.661], [8.865, 1.651, 6.026], [7.66, 2.62, 6.544], [10.136, 1.412, 6.996], [7.905, 1.672, 12.771], [3.918, 0.377, 10.403], [8.237, 4.099, 6.292], [4.528, 6.225, 8.667], [0.233, 8.53, 12.321], [8.641, 9.618, 8.152], [7.549, 8.554, 5.301], [3.438, 0.59, 13.643], [3.408, 2.998, 12.004], [0.167, 6.698, 8.687], [8.772, 8.165, 7.45], [3.753, 8.69, 9.128], [2.889, 10.015, 9.522], [9.89, 0.076, 7.874], [9.914, 4.348, 10.233], [4.785, 0.806, 12.755], [0.75, 8.021, 7.89], [9.722, 7.449, 11.651], [0.968, 9.944, 11.967], [2.434, 0.303, 8.186], [7.25, 8.766, 10.642], [8.169, 7.938, 11.687], [2.348, 3.66, 11.015], [3.219, 4.469, 9.973], [5.025, 7.752, 8.711], [9.002, 6.321, 5.482], [6.043, 1.796, 10.411], [10.246, 2.674, 8.024], [9.354, 1.812, 12.05], [6.013, 2.256, 8.857], [10.364, 0.587, 12.329], [3.163, 4.462, 7.263], [10.321, 2.873, 9.637], [1.433, 4.698, 11.872], [6.306, 9.857, 11.344], [3.552, 1.296, 5.942], [1.809, 5.321, 6.961], [2.243, 10.324, 12.895], [9.44, 5.14, 6.51], [1.423, 5.681, 8.514], [2.34, 0.419, 6.576], [10.325, 4.615, 11.809], [8.935, 7.883, 5.842], [7.305, 10.165, 7.428], [1.553, 9.806, 10.446], [8.514, 0.103, 19.202], [4.047, 4.688, 8.655], [1.264, 8.144, 6.341], [5.156, 1.198, 7.96], [0.493, 4.634, 6.241], [6.256, 7.837, 9.769], [5.281, 0.598, 11.224], [9.295, 1.874, 10.419], [9.471, 5.82, 7.988], [0.996, 1.225, 6.171], [10.416, 8.448, 5.438], [9.722, 5.993, 12.39], [2.024, 6.709, 6.095], [6.22, 2.295, 5.832], [6.49, 9.203, 6.38], [7.465, 2.416, 8.148], [5.609, 8.139, 7.235], [10.249, 7.19, 10.141], [2.268, 9.375, 6.054], [1.346, 2.626, 10.21], [5.518, 10.246, 5.645], [4.493, 5.002, 24.649], [2.044, 8.151, 17.026], [6.978, 10.251, 22.882], [8.453, 3.252, 24.268], [9.635, 6.969, 20.524], [5.356, 8.496, 20.709], [9.868, 1.123, 16.427], [1.728, 3.248, 22.883], [4.495, 8.5, 24.646], [6.975, 3.252, 22.886], [9.7, 3.26, 22.681], [4.496, 1.501, 24.646], [0.577, 8.243, 20.881], [5.863, 5.002, 23.176], [4.453, 10.253, 22.689], [7.987, 2.602, 14.956], [8.736, 2.867, 18.575], [1.728, 6.748, 22.885], [2.053, 1.496, 24.696], [9.748, 1.504, 24.635], [3.79, 10.229, 14.985], [0.614, 4.999, 23.168], [6.094, 0.124, 19.337], [7.307, 8.503, 24.697], [2.052, 4.996, 24.698], [6.189, 3.166, 13.55], [0.417, 1.608, 20.964], [8.142, 5.674, 19.289], [4.334, 4.379, 17.424], [0.617, 8.497, 23.166], [4.449, 6.754, 22.69], [3.158, 4.921, 20.979], [1.083, 6.719, 15.399], [3.174, 1.608, 20.702], [4.436, 10.44, 20.604], [8.81, 6.328, 16.735], [0.346, 5.638, 16.82], [0.618, 1.498, 23.165], [7.308, 1.5, 24.696], [2.751, 7.026, 19.671], [2.805, 9.907, 19.546], [7.26, 8.946, 19.441], [4.487, 3.336, 20.63], [2.053, 8.5, 24.696], [7.977, 2.226, 20.713], [6.977, 6.751, 22.886], [1.73, 10.249, 22.88], [4.291, 3.619, 13.652], [8.014, 8.027, 20.932], [2.243, 1.246, 17.308], [9.746, 5.004, 24.642], [9.785, 3.149, 20.504], [9.748, 8.5, 24.637], [8.454, 6.75, 24.27], [4.448, 3.257, 22.691], [9.7, 6.752, 22.681], [7.306, 5.001, 24.699], [3.198, 3.247, 24.275], [8.454, 10.25, 24.266], [5.865, 1.501, 23.174], [9.704, 10.252, 22.681], [3.2, 10.248, 24.272], [2.242, 5.117, 17.438], [1.851, 5.006, 19.477], [3.31, 3.414, 18.917], [1.727, 1.43, 19.355], [3.2, 6.747, 24.275], [5.866, 8.502, 23.174], [4.507, 6.534, 20.527], [5.706, 4.968, 21.102], [0.155, 5.034, 20.937], [1.529, 8.442, 18.956], [3.75, 5.943, 14.651], [6.48, 4.805, 16.874], [9.872, 3.27, 12.613], [8.836, 2.424, 16.585], [3.962, 4.782, 15.441], [9.388, 8.528, 18.793], [6.702, 7.741, 17.913], [7.379, 6.067, 17.737], [3.406, 7.121, 15.272], [9.636, 9.887, 18.923], [5.604, 1.61, 21.096], [7.097, 1.813, 19.208], [0.768, 3.265, 19.093], [3.979, 5.636, 13.357], [7.27, 1.555, 17.333], [4.593, 10.374, 17.446], [3.196, 2.02, 14.422], [0.364, 6.401, 18.733], [4.71, 2.484, 16.565], [5.872, 3.103, 18.988], [3.775, 0.949, 16.448], [7.336, 2.486, 13.735], [0.409, 10.334, 18.812], [4.974, 5.798, 18.691], [2.202, 7.384, 15.9], [9.966, 3.878, 16.427]]}, "structure_after_r2SCAN": {"cell_angstrom": [10.5, 10.5, 30.0], "elements": "O Si O O Si Si O O O O O Si O Si O Si O O Si O O O O Si Si O Si O Si O Si O O O Si Si O O Si O O O Si O Si O Si Si Si O O O Si Si O O O Si O O O O O O O Si O O O O O O O O O Hf Hf O O O O O O O O Hf O O O O O O O Hf O O O O O O Hf Hf O O O O Hf O Hf Hf O O O Hf Hf O O O O Hf O O O Hf O Hf O O O Hf Hf Hf O Hf O Hf O Hf Hf Hf Hf O O Hf B O O Mo O O O Mo O B O Mo O O O O O O O O Mo B O O B O", "tags": "10000011001001100010110110111100101010111001000100110000111000100000101021221112222212211222121221111221111112211112122111212222222222111122111111111111111111111111111111", "positions_angstrom": [[8.384, 9.477, 9.726], [5.124, 1.172, 6.323], [5.323, 3.706, 8.661], [8.865, 1.651, 6.026], [7.66, 2.62, 6.544], [10.136, 1.412, 6.996], [8.14, 1.303, 12.802], [3.913, 0.361, 10.405], [8.237, 4.099, 6.292], [4.528, 6.225, 8.667], [0.188, 8.483, 12.315], [8.641, 9.618, 8.152], [7.549, 8.554, 5.301], [3.527, 0.196, 13.688], [3.479, 2.829, 12.006], [0.167, 6.698, 8.687], [8.772, 8.165, 7.45], [3.753, 8.69, 9.128], [2.889, 10.003, 9.511], [9.89, 0.076, 7.874], [9.976, 4.275, 10.257], [4.811, 0.71, 12.763], [0.75, 8.021, 7.89], [9.71, 7.376, 11.647], [1.057, 9.812, 11.965], [2.434, 0.303, 8.186], [7.266, 8.72, 10.627], [8.153, 7.858, 11.671], [2.442, 3.575, 11.054], [3.264, 4.446, 10.007], [5.025, 7.752, 8.711], [9.002, 6.321, 5.482], [6.053, 1.764, 10.412], [10.246, 2.674, 8.024], [9.518, 1.698, 12.064], [6.013, 2.256, 8.857], [10.671, 0.605, 12.357], [3.163, 4.462, 7.263], [10.402, 2.816, 9.644], [1.489, 4.572, 11.924], [6.303, 9.803, 11.322], [3.552, 1.296, 5.942], [1.809, 5.321, 6.961], [2.386, 9.925, 12.885], [9.44, 5.14, 6.51], [1.423, 5.681, 8.514], [2.34, 0.419, 6.576], [10.379, 4.528, 11.835], [8.935, 7.883, 5.842], [7.305, 10.165, 7.428], [1.573, 9.724, 10.426], [8.848, -1.368, 19.394], [4.047, 4.688, 8.655], [1.264, 8.144, 6.341], [5.156, 1.198, 7.96], [0.493, 4.634, 6.241], [6.272, 7.812, 9.742], [5.291, 0.544, 11.193], [9.422, 1.774, 10.437], [9.471, 5.82, 7.988], [0.996, 1.225, 6.171], [10.416, 8.448, 5.438], [9.77, 5.923, 12.377], [2.024, 6.709, 6.095], [6.22, 2.295, 5.832], [6.49, 9.203, 6.38], [7.465, 2.416, 8.148], [5.609, 8.139, 7.235], [10.239, 7.165, 10.138], [2.268, 9.375, 6.054], [1.437, 2.584, 10.182], [5.518, 10.246, 5.645], [4.879, 3.533, 24.907], [2.074, 6.851, 17.331], [7.363, 8.782, 23.139], [8.838, 1.782, 24.526], [9.979, 5.489, 20.808], [5.734, 7.052, 20.968], [10.065, -0.227, 16.453], [2.113, 1.779, 23.14], [4.881, 7.031, 24.904], [7.36, 1.783, 23.144], [10.085, 1.791, 22.939], [4.881, 0.032, 24.904], [0.941, 6.762, 21.188], [6.248, 3.533, 23.434], [4.838, 8.784, 22.947], [8.204, 1.46, 15.164], [9.119, 1.368, 18.821], [2.113, 5.279, 23.143], [2.439, 0.027, 24.954], [10.133, 0.034, 24.892], [4.057, 9.621, 14.809], [1.0, 3.53, 23.426], [6.394, -1.325, 19.508], [7.693, 7.033, 24.955], [2.438, 3.527, 24.956], [6.449, 2.53, 13.934], [0.807, 0.152, 21.215], [8.508, 4.171, 19.597], [4.68, 3.142, 17.597], [1.003, 7.028, 23.423], [4.834, 5.284, 22.948], [3.54, 3.488, 21.243], [1.392, 5.334, 15.645], [3.572, 0.19, 20.87], [4.805, 8.998, 20.859], [9.148, 4.906, 17.068], [0.686, 4.249, 17.093], [1.003, 0.028, 23.422], [7.694, 0.031, 24.954], [3.138, 5.579, 19.886], [3.177, 8.459, 19.794], [7.596, 7.504, 19.718], [4.878, 1.894, 20.872], [2.439, 7.03, 24.954], [8.382, 0.716, 20.957], [7.362, 5.282, 23.144], [2.116, 8.78, 23.137], [4.515, 2.929, 13.713], [8.371, 6.564, 21.191], [2.679, -0.146, 17.547], [10.132, 3.534, 24.9], [10.171, 1.677, 20.744], [10.133, 7.031, 24.895], [8.839, 5.28, 24.527], [4.833, 1.788, 22.949], [10.086, 5.283, 22.938], [7.691, 3.532, 24.957], [3.584, 1.778, 24.533], [8.839, 8.781, 24.524], [6.25, 0.032, 23.432], [10.089, 8.783, 22.938], [3.585, 8.778, 24.53], [2.588, 3.742, 17.672], [2.227, 3.562, 19.737], [3.762, 2.127, 19.134], [2.087, -0.042, 19.58], [3.585, 5.278, 24.533], [6.251, 7.033, 23.432], [4.877, 5.091, 20.787], [6.085, 3.522, 21.347], [0.544, 3.553, 21.21], [1.835, 7.006, 19.295], [4.111, 5.085, 14.983], [6.898, 3.315, 17.172], [9.872, 3.196, 12.636], [9.079, 1.085, 16.756], [4.416, 3.894, 15.691], [9.828, 7.072, 19.102], [7.118, 6.326, 18.196], [7.724, 4.606, 18.063], [3.624, 6.178, 15.651], [9.997, 8.44, 19.172], [5.991, 0.14, 21.35], [7.474, 0.354, 19.451], [1.179, 1.802, 19.345], [4.312, 4.941, 13.665], [7.584, 0.186, 17.547], [5.061, 8.968, 17.317], [3.226, 1.546, 14.514], [0.705, 4.922, 19.036], [5.027, 1.238, 16.771], [6.301, 1.666, 19.296], [4.17, -0.313, 16.589], [7.568, 1.794, 13.961], [0.753, 8.933, 19.063], [5.445, 4.446, 18.919], [2.365, 6.163, 16.192], [10.282, 2.483, 16.738]]}, "run_times": ["melt and quench of 2 cells with the learned potential PET-MAD, 64 runs (170 atoms): 2,168 to 5,358 s each on 4 vCPUs (AMD EPYC, Intel Xeon).", "r²SCAN relaxation, 128 runs (170 atoms): 112 to 1,341 s each on 16 vCPUs (AMD EPYC, Intel Xeon).", "HSE06 single point, 4 runs (170 atoms): 652 to 922 s each on 16 vCPUs (AMD EPYC, Intel Xeon)."]}